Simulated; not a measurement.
{"formula": "ScTi3Ir4", "space_group": "P4/mmm", "property": "optical response and colour of a metal", "method": {"name": "r²SCAN", "program": "dft", "known_error": "In our tests on 21 metals, its reflectance near 633 nm missed the measured one by 4 percentage points in the median, but by 19 to 28 in copper, TiN and AuAl₂, and in an earlier test by 38 in VN."}, "notes": ["The spectrum is that of independent particles, without local fields or spin–orbit coupling. The free electrons' damping isn't calculated, but taken as 0.1 eV. The transitions between bands are smeared by 0.1 eV, and their lifetimes, which would smooth peaks and dips, are left out.", "A reflectance is a flat surface's at normal incidence, and the colour is that of its mirror reflection in daylight. They and ε are means over polarisations. The film is free-standing and has that mean ε, and the sunlight is AM1.5G. The sphere is far smaller than the wavelength, and a value for a range is a mean over photon energy.", "The lowest plasmon is taken as the first energy at which ε₁ rises through zero with an ε₂ under 2, or under 5 if that zero is sharp. The strongest peak of energy loss can lie far higher. Over 8 eV ε₁ often grazes zero, so the plasmon can be many eV wide, and another zero could have counted. Its energy hasn't been tested against measurement."], "structure": {"cell": {"a": 4.218, "c": 6.893}, "sites": [["Sc", "1a", 0, 0, 0], ["Ti", "1b", 0, 0, 0.5], ["Ti", "1c", 0.5, 0.5, 0], ["Ti", "1d", 0.5, 0.5, 0.5], ["Ir", "4i", 0, 0.5, 0.265]], "relaxed_in": "r²SCAN", "starting_structure": "a calculated one from the Alexandria database"}, "values": {"unscreened_plasma_energy_of_free_electrons_eV": 4.86, "least_unscreened_plasma_energy_over_polarisations_eV": 3.87, "polarisation_of_plasmon_and_onset": "along c", "lowest_plasmon_eV": 13.44, "interband_onset_eV": null, "reflectance_percent": {"450 nm": 53, "550 nm": 54, "633 nm": 54, "650 nm": 54}, "permittivity_at_633_nm": {"ε1": 15, "ε2": 28}, "interband_ε2": {"0.5 eV": 21, "0.75 eV": 18, "1 eV": 21, "1.25 eV": 20, "1.5 eV": 21, "2 eV": 29, "3 eV": 22, "5 eV": 15}, "colour_CIELAB": {"L*": 79, "a*": 0, "b*": 1, "C*": 1}, "sunlight_absorbed_by_an_opaque_piece_percent": 43, "daylight_through_a_10_nm_film_percent": 15, "width_of_hyperbolic_range_eV": 0.0, "absorption_of_a_small_sphere_in_water_um2_per_um3": {"400 to 700 nm": 9.3, "700 to 1350 nm": 4.7}, "mean_interband_ε2_from_800_to_2500_nm": 20}, "ground_state": {"method": "r²SCAN", "program": "dft", "energy_above_hull_meV_per_atom": 47, "magnetic_order": "none"}, "notes_on_the_results": {"notes": ["The free electrons' plasma energy is 4.86 eV (3.9 across c and 6.4 along c). The plasmon is given for light polarised along c, where the crystal conducts best. That polarisation's ε₁ first rises through zero at 1.64 eV, but with an ε₂ of 17 that is too damped to count as a plasmon. The lowest zero that is sharp, or has little loss, is the plasmon at 13.44 eV.", "Up to 8 eV, the mean ε₂ of the transitions between bands has a local peak of 31 at 2.1 eV. For light polarised along c, the ε₂ of the transitions between bands is already over 1 at 0.3 eV, the lowest energy that is looked at, so no onset is given. A clear window, in which it stays under 1 just above the plasmon, is looked for only where the plasmon lies under 5 eV.", "At 633 nm, by axis, ε is 22 + 35i across c and 1.6 + 13i along c. Depending on the polarisation, it reflects 58% across c and 45% along c, a contrast of 13 points.", "The absorption of a small sphere of it in water has no strong, clear peak between 0.5 and 5 eV, but rises to 34 μm² per μm³ by 5 eV. The sphere's plasmon needs ε₁ near −3.5 and a small ε₂.", "From 2.71 eV to 4.01 eV, ε₁ is negative for one polarisation and positive for another, and that is the widest of several such stretches. But to count as hyperbolic it has to be larger in size than ε₂ in both, and no such range is 0.05 eV wide. Within that stretch it comes nearest at 3.72 eV, where ε is −2.4 + 18i across c and 4.1 + 24i along c."]}, "run_times": {"this_property": ["r²SCAN single point with independent-particle optics (8 atoms, 500 k-points, 139 bands, k·p interpolation between the k-points): 1.8 min on 4 vCPUs (AMD EPYC)."]}}